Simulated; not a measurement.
{"material": "amorphous SiO₂/largely crystalline HfO₂ with an oxide layer of 75% Li and 25% Sc", "family": "dipole layers between amorphous silica and largely crystalline hafnia", "design": {"dopant": "Li", "codopant": "Sc", "share": 25}, "added_cations_1e14_per_cm2": {"Li": 5.44, "Sc": 1.81}, "method": "Learned potentials made this structure. NEP89 quenched the two films, and PET-MAD relaxed them, and then, with every mass set to 25 u, melted the middle of the stack at 5000 K, held it at 3200 K for 4.5 ps, cooled it to 1400 K in 9 ps and then to 100 K, and relaxed it. r²SCAN at 500 eV (PAW, Γ point, dipole correction) then relaxed it for up to 12 steps, towards 0.12 eV/Å. Atoms tagged 0 stayed where the potentials put them, and those tagged 2 moved as one body. The undoped stacks' and crystalline oxides' values were calculated beforehand in the DFT code, with the same PAW files. A threshold shift is the vacuum step of a blank, which is the same stack with a layer of HfO₂, less this stack's.", "check_against_measurements": "This method missed its check: for six elements, differences between mean shifts were 0.32 V off, where 0.25 was allowed and predicting no change gives 0.44. That supports a large change's direction, and not its size. The other quantities are unchecked. No measured shift was compared for Li. Measured with Sc alone, in other stacks: −0.05 V for a whole film of its oxide, with fixed charge taken out (Adachi et al., ECS Transactions 11(4), 157, 2007).", "limits": "There is no silicon channel, gate metal or fixed charge, and the layer was put at the interface by hand. The potentials have no explicit long-range electrostatics. PET-MAD's energies favour large dipoles more than r²SCAN's do, so it probably exaggerates differences between layers. The slab's free faces can set its gap. The melt's height is fixed by an assumed volume for each oxide, which the added thickness mostly repeats.", "note": "This is one small glass. Its step scatters from glass to glass by 0.6 to 1.2 V, depending on the layer, so only the mean of many is a prediction. A state's shares are as the DFT code divides it among the atoms, and another division would give other shares.", "zero_of_the_shifts": "The blank only adds HfO₂ to HfO₂, which should shift nothing, yet its vacuum step lies 0.26 ± 0.05 V from that of the stack with no layer, for an unknown cause. So the zero of these shifts is unsure by about that much, and those from the blank were mostly more negative than the measured ones.", "threshold_shift_of_all_cells_V": {"mean": -0.676, "standard_error": 0.066, "cells": 127, "mean_from_the_stack_with_no_layer": -0.414}, "r2SCAN": {"vacuum_step_hafnia_less_silica_eV": -0.959, "slab_gap_eV": 4.057, "highest_filled_state_shares": {"O": 0.93, "Si": 0.04, "Hf": 0.01, "Li": 0.03, "Sc": 0.0}, "lowest_empty_state_shares": {"O": 0.38, "Si": 0.0, "Hf": 0.62, "Li": 0.0, "Sc": 0.0}, "threshold_shift_V": -0.882, "largest_force_left_eV_per_angstrom": 0.079, "dopants": {"Li": {"effective_coordination_number": 3.14, "oxygen_bond_angstrom": 1.974, "share_of_its_oxygens_on_Si": 0.56, "share_of_its_oxygens_on_Hf": 0.5}, "Sc": {"effective_coordination_number": 5.06, "oxygen_bond_angstrom": 2.078, "share_of_its_oxygens_on_Si": 0.2, "share_of_its_oxygens_on_Hf": 0.9}}, "Si_O_Si_bridges": 41, "oxygens_on_one_Si": 14, "O_O_bonds": 0}, "structure_from_the_learned_potentials": {"cell_angstrom": [10.5, 10.5, 28.0], "elements": "O Si O Si O O Si Si O Si O Si O O O O Si O O O O Si Si O O O Si O O O O O Si O O O O Si O O O O Si O O Si Si Si O O O Si O O Si O O O O O O Si Si O O O O O Si Si Si Si O Hf O O Hf O O O Hf Hf O O O Hf O Hf O Hf O O Hf O O O O Hf O O O O O Hf Hf O O Hf Hf O O Hf Hf O Hf O O Hf O O O O O O O O Hf O Hf O Hf O O O O O O Hf O O O Hf Hf Hf O Li O O O Li Sc Sc Li O Li O Li Li", "tags": "00111000011111000101011110011001010101110110101111110011011000000000001111222222211212111121222212111111212122222222212111122221112212121111211111111111111111", "positions_angstrom": [[10.264, 2.8, 5.508], [2.263, 7.018, 7.053], [3.208, 4.742, 13.066], [6.912, 8.962, 12.317], [3.32, 7.143, 11.574], [3.798, 2.827, 8.298], [10.419, 5.594, 7.548], [8.931, 3.667, 6.017], [3.517, 6.931, 6.05], [2.401, 5.942, 12.44], [7.439, 0.894, 10.152], [3.868, 2.456, 9.908], [7.08, 3.404, 10.056], [4.781, 1.131, 10.211], [2.628, 7.058, 8.633], [5.298, 7.05, 7.873], [6.586, 6.3, 8.466], [9.041, 10.37, 16.999], [7.691, 7.498, 8.531], [8.798, 6.286, 10.634], [1.378, 5.684, 6.869], [1.601, 1.344, 11.763], [5.608, 9.701, 14.7], [9.452, 2.48, 10.058], [0.546, 0.313, 10.994], [4.754, 1.205, 6.356], [3.985, 2.627, 6.693], [6.222, 9.345, 10.858], [2.754, 0.489, 12.454], [5.816, 10.239, 8.327], [1.142, 0.468, 6.138], [5.54, 9.0, 13.233], [9.658, 3.0, 8.578], [4.333, 9.118, 15.482], [2.437, 2.69, 6.145], [0.479, 0.117, 14.86], [10.167, 6.987, 8.325], [8.008, 5.985, 12.083], [4.587, 3.718, 10.692], [8.097, 9.832, 12.958], [7.506, 3.908, 5.231], [1.398, 8.349, 10.545], [6.044, 0.139, 9.879], [3.308, 9.922, 7.448], [0.731, 2.506, 12.526], [5.055, 7.336, 6.286], [0.473, 9.56, 10.007], [9.04, 7.411, 9.447], [6.053, 5.802, 9.877], [8.157, 2.497, 12.314], [9.469, 8.886, 9.958], [6.034, 4.434, 10.702], [1.452, 8.335, 6.545], [1.031, 9.946, 8.545], [2.293, 7.047, 10.244], [2.37, 2.281, 10.518], [5.306, 8.948, 6.063], [1.663, 5.639, 10.875], [6.676, 4.951, 12.113], [5.923, 6.235, 5.421], [10.247, 4.506, 8.73], [1.723, 9.815, 7.123], [6.281, 4.722, 5.992], [6.855, 5.044, 7.481], [4.933, 3.802, 6.064], [8.547, 2.899, 7.4], [9.44, 5.187, 6.327], [0.447, 2.175, 7.993], [0.943, 2.064, 6.424], [4.836, 10.209, 7.021], [1.493, 1.036, 15.705], [8.008, 2.266, 10.763], [5.849, 0.513, 17.039], [2.352, 6.171, 18.623], [0.606, 6.459, 22.706], [0.6, 8.901, 22.767], [9.355, 2.513, 22.345], [2.351, 6.508, 20.747], [4.101, 6.458, 22.704], [2.352, 1.261, 20.763], [2.351, 7.754, 22.336], [6.508, 2.1, 15.576], [2.438, 0.257, 16.878], [9.352, 9.233, 20.954], [7.85, 7.727, 18.304], [5.854, 2.513, 22.345], [7.542, 5.23, 19.096], [5.577, 1.518, 18.718], [0.135, 3.968, 15.085], [2.109, 1.439, 18.651], [5.849, 6.512, 20.746], [2.448, 2.026, 14.953], [0.605, 5.096, 21.229], [2.352, 3.979, 20.948], [7.603, 8.901, 22.769], [0.603, 3.658, 22.764], [5.453, 8.474, 18.084], [9.352, 7.757, 22.338], [6.278, 3.012, 17.523], [3.864, 2.62, 18.351], [0.577, 5.403, 18.995], [4.936, 3.401, 15.308], [2.517, 7.872, 17.736], [0.305, 3.985, 17.281], [4.102, 10.347, 21.245], [0.666, 1.847, 16.904], [9.355, 6.509, 20.75], [9.112, 9.87, 14.772], [7.604, 10.349, 21.248], [5.854, 3.983, 20.95], [7.604, 1.216, 22.722], [2.353, 2.511, 22.345], [0.602, 10.348, 21.246], [9.356, 3.979, 20.946], [7.606, 5.095, 21.227], [0.606, 1.214, 22.722], [4.101, 8.899, 22.766], [9.552, 1.246, 18.499], [4.104, 1.213, 22.721], [7.64, 3.807, 15.153], [4.01, 0.123, 19.072], [8.367, 1.452, 14.859], [0.633, 0.09, 19.129], [5.854, 9.237, 20.958], [7.606, 3.658, 22.76], [5.853, 1.265, 20.763], [5.852, 7.755, 22.336], [2.409, 4.766, 17.105], [7.327, 9.442, 17.526], [9.552, 7.981, 14.932], [4.102, 5.095, 21.229], [2.352, 9.234, 20.954], [8.985, 3.024, 17.709], [9.354, 1.26, 20.764], [4.214, 5.454, 19.035], [7.601, 6.46, 22.7], [7.548, 0.376, 19.071], [3.775, 9.306, 17.351], [0.702, 2.772, 19.05], [7.029, 9.322, 15.465], [4.102, 3.656, 22.761], [9.151, 3.105, 13.965], [6.148, 6.647, 18.678], [4.42, 4.145, 17.06], [5.854, 5.605, 16.977], [3.545, 9.224, 12.315], [7.377, 7.417, 12.398], [1.286, 6.483, 13.461], [9.02, 5.302, 13.161], [0.979, 3.786, 10.903], [10.221, 6.189, 14.661], [7.788, 4.571, 17.115], [4.882, 4.496, 13.719], [9.542, 5.524, 16.794], [1.841, 3.461, 13.955], [5.496, 0.802, 14.401], [9.272, 6.464, 18.796], [3.694, 1.318, 13.843]]}, "structure_after_r2SCAN": {"cell_angstrom": [10.5, 10.5, 28.0], "elements": "O Si O Si O O Si Si O Si O Si O O O O Si O O O O Si Si O O O Si O O O O O Si O O O O Si O O O O Si O O Si Si Si O O O Si O O Si O O O O O O Si Si O O O O O Si Si Si Si O Hf O O Hf O O O Hf Hf O O O Hf O Hf O Hf O O Hf O O O O Hf O O O O O Hf Hf O O Hf Hf O O Hf Hf O Hf O O Hf O O O O O O O O Hf O Hf O Hf O O O O O O Hf O O O Hf Hf Hf O Li O O O Li Sc Sc Li O Li O Li Li", "tags": "00111000011111000101011110011001010101110110101111110011011000000000001111222222211212111121222212111111212122222222212111122221112212121111211111111111111111", "positions_angstrom": [[10.264, 2.8, 5.508], [2.263, 7.018, 7.053], [3.146, 4.79, 12.982], [6.867, 8.98, 12.224], [3.336, 7.174, 11.537], [3.798, 2.827, 8.298], [10.419, 5.594, 7.548], [8.931, 3.667, 6.017], [3.517, 6.931, 6.05], [2.375, 6.032, 12.406], [7.374, 0.925, 10.142], [3.837, 2.447, 9.9], [7.064, 3.445, 9.978], [4.711, 1.099, 10.204], [2.628, 7.058, 8.633], [5.298, 7.05, 7.873], [6.586, 6.3, 8.466], [8.997, 10.5, 16.804], [7.691, 7.498, 8.531], [8.753, 6.286, 10.59], [1.378, 5.684, 6.869], [1.523, 1.419, 11.722], [5.552, 9.864, 14.521], [9.419, 2.466, 10.038], [0.484, 0.374, 10.958], [4.754, 1.205, 6.356], [3.985, 2.627, 6.693], [6.212, 9.303, 10.75], [2.67, 0.573, 12.428], [5.816, 10.239, 8.327], [1.142, 0.468, 6.138], [5.483, 9.078, 13.105], [9.658, 3.0, 8.578], [4.244, 9.331, 15.285], [2.437, 2.69, 6.145], [0.408, 0.317, 14.638], [10.167, 6.987, 8.325], [7.957, 6.017, 12.029], [4.58, 3.687, 10.698], [8.041, 9.896, 12.813], [7.506, 3.908, 5.231], [1.453, 8.442, 10.558], [6.0, 0.144, 9.868], [3.308, 9.922, 7.448], [0.642, 2.607, 12.441], [5.055, 7.336, 6.286], [0.463, 9.594, 10.007], [9.038, 7.421, 9.431], [5.998, 5.811, 9.858], [8.081, 2.578, 12.253], [9.484, 8.879, 9.962], [6.007, 4.435, 10.664], [1.452, 8.335, 6.545], [1.031, 9.946, 8.545], [2.289, 7.108, 10.23], [2.323, 2.329, 10.483], [5.306, 8.948, 6.063], [1.596, 5.738, 10.864], [6.631, 4.97, 12.078], [5.923, 6.235, 5.421], [10.247, 4.506, 8.73], [1.723, 9.815, 7.123], [6.281, 4.722, 5.992], [6.855, 5.044, 7.481], [4.933, 3.802, 6.064], [8.547, 2.899, 7.4], [9.44, 5.187, 6.327], [0.447, 2.175, 7.993], [0.943, 2.064, 6.424], [4.836, 10.209, 7.021], [1.428, 1.205, 15.51], [7.96, 2.296, 10.713], [5.782, 0.716, 16.81], [2.287, 6.367, 18.385], [0.535, 6.706, 22.462], [0.53, 9.148, 22.524], [9.285, 2.76, 22.101], [2.281, 6.755, 20.503], [4.031, 6.705, 22.46], [2.282, 1.508, 20.519], [2.281, 8.001, 22.092], [6.451, 2.265, 15.367], [2.34, 0.416, 16.679], [9.282, 9.48, 20.71], [7.773, 7.913, 18.074], [5.784, 2.76, 22.101], [7.465, 5.441, 18.854], [5.504, 1.737, 18.477], [0.124, 4.112, 14.938], [2.043, 1.649, 18.417], [5.779, 6.759, 20.503], [2.421, 2.196, 14.808], [0.534, 5.342, 20.985], [2.282, 4.226, 20.704], [7.533, 9.148, 22.525], [0.533, 3.904, 22.52], [5.38, 8.68, 17.881], [9.282, 8.004, 22.094], [6.2, 3.222, 17.299], [3.785, 2.825, 18.093], [0.509, 5.621, 18.761], [4.886, 3.56, 15.073], [2.458, 8.062, 17.511], [0.242, 4.178, 17.086], [4.032, 10.594, 21.001], [0.587, 2.022, 16.696], [9.285, 6.756, 20.506], [9.059, 10.013, 14.616], [7.534, 10.596, 21.004], [5.784, 4.23, 20.706], [7.534, 1.462, 22.478], [2.283, 2.758, 22.102], [0.532, 10.594, 21.002], [9.286, 4.226, 20.702], [7.536, 5.342, 20.983], [0.536, 1.461, 22.478], [4.03, 9.146, 22.522], [9.484, 1.439, 18.265], [4.034, 1.46, 22.477], [7.604, 3.952, 14.966], [3.939, 0.342, 18.836], [8.32, 1.584, 14.734], [0.565, 0.303, 18.902], [5.784, 9.484, 20.714], [7.536, 3.905, 22.516], [5.783, 1.512, 20.519], [5.782, 8.002, 22.092], [2.342, 4.973, 16.866], [7.258, 9.634, 17.337], [9.517, 8.138, 14.765], [4.032, 5.342, 20.985], [2.281, 9.481, 20.711], [8.915, 3.216, 17.487], [9.283, 1.507, 20.52], [4.15, 5.662, 18.796], [7.531, 6.708, 22.456], [7.472, 0.601, 18.837], [3.7, 9.503, 17.152], [0.642, 2.984, 18.823], [6.957, 9.468, 15.298], [4.032, 3.903, 22.518], [9.152, 3.211, 13.84], [6.058, 6.84, 18.429], [4.342, 4.337, 16.794], [5.777, 5.797, 16.725], [3.384, 9.295, 12.334], [7.324, 7.438, 12.366], [1.309, 6.64, 13.432], [9.011, 5.367, 13.071], [0.975, 3.88, 10.859], [10.176, 6.335, 14.556], [7.713, 4.761, 16.888], [4.888, 4.62, 13.497], [9.478, 5.721, 16.571], [1.794, 3.62, 13.853], [5.482, 0.951, 14.166], [9.209, 6.689, 18.551], [3.677, 1.506, 13.693]]}, "run_times": ["melt and quench of 2 cells with the learned potential PET-MAD, 64 runs (158 atoms): 2,094 to 6,253 s each on 4 vCPUs (AMD EPYC, Intel Xeon).", "r²SCAN relaxation, 127 runs (158 atoms): 86 to 1,004 s each on 16 vCPUs (AMD EPYC, Intel Xeon).", "HSE06 single point, 4 runs (158 atoms): 359 to 595 s each on 16 vCPUs (AMD EPYC, Intel Xeon)."]}